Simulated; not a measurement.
{"formula": "La4FeIn", "space_group": "Immm", "property": "magnetic ground state among collinear orders", "method": {"name": "r²SCAN", "program": "dft", "known_error": "On metals of V to Ni other than oxides and halides in our tests, it told rightly whether a magnet has a net moment or is an antiferromagnet in 82 of 96, made strong magnets' net moments 14% too large on average, and gave moments to 13 of 22 that have no magnetic order. Its competing phases and elements may have used any of our builds. Put on one zero, their energies agreed within 0.13 meV per atom in nine of ten, but about one magnetic run in fifty ended in another state."}, "notes": ["The moments are spins alone, and a site's is that within a sphere whose radius is about 0.4 of its atom's shortest bond.", "A label such as La1 counts that element's sites, in the structure's order.", "r²SCAN puts the magnetic metals Cr, Fe and Co too low in energy beside many of their compounds, so one that has been made can seem unstable, most of all where that element is among its competing phases.", "Plain r²SCAN's moments in the antiferromagnetic metals that we tested were about right where the measured ones are large, but 1 to 2 μB too high where those are about 2 μB or less. Plain r²SCAN also gives moments, small or large, to many metals that have no magnetic order."], "caution": "Some of these results are doubtful; see the notes after them.", "values": {"magnetic_order": "antiferromagnetic", "kind_of_order_is_decided_in_this_method": true, "net_moment_μB_per_formula_unit": 0.0, "site_moments_μB": {"La1": [0.12, -0.12], "La2": [0.17, -0.17], "La3": [0.17, -0.17], "Fe": [2.22, -2.22]}, "list_of_orders": [{"order": "the ground state's order (spins opposed in none of the Fe–Fe pairs at 2.33 Å, none at 3.82 Å, all at 7.39 Å and half at 8.86 Å)", "energy_meV_per_magnetic_atom": -8.2}, {"order": "spins opposed in none of the Fe–Fe pairs at 2.33 Å, none at 3.82 Å, none at 7.39 Å and all at 8.86 Å", "energy_meV_per_magnetic_atom": -6.4}, {"order": "spins opposed in none of the Fe–Fe pairs at 2.33 Å, all at 3.82 Å, none at 7.39 Å and half at 8.86 Å", "energy_meV_per_magnetic_atom": -1.8}, {"order": "parallel spins", "energy_meV_per_magnetic_atom": 0}, {"order": "spins opposed in all of the Fe–Fe pairs at 2.33 Å, all at 3.82 Å, none at 7.39 Å and none at 8.86 Å", "energy_meV_per_magnetic_atom": 183}]}, "structure": {"cell": {"a": 6.139, "b": 7.406, "c": 16.046}, "sites": [["La", "4g", 0, 0.2771, 0], ["La", "4i", 0, 0, 0.19], ["La", "8l", 0, 0.2359, 0.3797], ["Fe", "4e", 0.3109, 0, 0], ["In", "4j", 0.5, 0, 0.3054]], "relaxed_in": "r²SCAN", "starting_structure": "a calculated one from the Alexandria database"}, "ground_state": {"method": "r²SCAN", "program": "dft", "energy_above_hull_meV_per_atom": 78}, "notes_on_the_results": {"notes": ["By their coarse meshes of k-points, the list's energies can be several meV off.", "The crystal's relaxation moved far from the starting structure.", "The crystal's relaxation began in space group C2/m with 12 atoms in the primitive cell, and ended within 0.03 Å of the higher symmetry of space group Immm.", "Spins are parallel out to 6.14 Å, and opposed in all of the Fe–Fe pairs at 7.41 Å and in all at 7.76 Å. The spins form alternating (011) layers, 6.7 Å apart.", "This is the lowest state found from 16 collinear starts. The list's distances and energies, per Fe, are from rougher runs with fewer k-points, on the structure relaxed from parallel spins. With the two compared states relaxed and with the full k-points, this state lies 9.5 meV per Fe below parallel spins. The list leaves out further states, from +8.6 up.", "In its magnetic order, a distortion strains the crystal by up to 0.3% and shifts atoms by up to 0.05 Å, which is averaged out in the structure that is given."]}}